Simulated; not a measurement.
{"series": "Capture at the (0/-1) level of C on a cation's site, in several hosts", "what_changes": "the host", "about": "These values are gathered from the members' own records, and the series may have further members that aren't given here. A pair of members is compared in the methods that have both. The methods disagree on it if two put it in opposite orders, each by more than any stated margin, and it's otherwise too close to tell if one is within that margin. Signs are counted likewise. A percentage is null where the mean size is within the margin. Agreement between methods doesn't show that they're right.", "quantities": [{"quantity": "the level above the valence band, in eV", "methods_and_checks": ["DFT, in supercells of 120 to 224 sites, with the screened hybrid HSE06, r²SCAN with 1/ε∞ of exact exchange (DD-r²SCAN), the middle-range hybrid HISS and plain r²SCAN. Each has its own band edges and its own curves, along the line between the two charges' minima. A small v is a vacancy. HSE06's levels passed their lab check, missing 55 measured ones, mostly in Si, Ge and GaN, by 0.13 eV on average (10% of the gap), while HISS's and r²SCAN's failed it. HSE06's differences within a host missed by 0.14 eV, nearly their own mean size, its only three in oxides were about 0.4 eV too shallow, and no gate oxide or silicon nitride was checked."], "members": [{"member": "C_B in bulk hexagonal BN", "HSE06": 5.38, "DD-r²SCAN": 6.12, "HISS": 6.01, "r²SCAN": 4.78}, {"member": "C_Al in wurtzite AlN", "HSE06": 4.02, "DD-r²SCAN": 4.62, "HISS": 4.62, "r²SCAN": 3.47}, {"member": "C_Si in β-Si₃N₄", "note": "-1 is never the stable charge. Its own record has further notes.", "HSE06": 4.3, "DD-r²SCAN": 4.64, "HISS": 4.71, "r²SCAN": 3.54}, {"member": "C_B in cubic BN", "note": "0 is never the stable charge.", "HSE06": 5.02, "DD-r²SCAN": 5.52, "HISS": 5.51, "r²SCAN": 4.53}, {"member": "C_Al in α-Al₂O₃", "note": "Its own record has further notes. In C_Al(0), C has left its site. In C_Al(-1), C has left its site.", "HSE06": 5.01, "DD-r²SCAN": 6.25, "HISS": 5.78, "r²SCAN": 4.24}], "agreement": {"margin": 0.03, "all methods": {"on_each_member's_sign": {"agree": 5, "disagree": 0}, "on_each_pair's_order": {"agree": 7, "disagree": 2, "too_close_to_tell": 1}}, "DD-r²SCAN against HSE06": {"on_each_member's_sign": {"agree": 5, "disagree": 0}, "on_each_pair's_order": {"agree": 7, "disagree": 1, "too_close_to_tell": 2}, "mean_difference": 0.684, "mean_absolute_difference_as_percent_of_the_mean_size": 14.4, "mean_absolute_difference_in_changes_between_members_as_percent_of_their_mean_size": 59.3}, "HISS against HSE06": {"on_each_member's_sign": {"agree": 5, "disagree": 0}, "on_each_pair's_order": {"agree": 9, "disagree": 0, "too_close_to_tell": 1}, "mean_difference": 0.58, "mean_absolute_difference_as_percent_of_the_mean_size": 12.2, "mean_absolute_difference_in_changes_between_members_as_percent_of_their_mean_size": 25.0}, "r²SCAN against HSE06": {"on_each_member's_sign": {"agree": 5, "disagree": 0}, "on_each_pair's_order": {"agree": 9, "disagree": 0, "too_close_to_tell": 1}, "mean_difference": -0.634, "mean_absolute_difference_as_percent_of_the_mean_size": 13.4, "mean_absolute_difference_in_changes_between_members_as_percent_of_their_mean_size": 22.4}}}, {"quantity": "the mean of the two charges' relaxation energies, in eV", "methods_and_checks": ["DFT, in supercells of 120 to 224 sites, with the screened hybrid HSE06, r²SCAN with 1/ε∞ of exact exchange (DD-r²SCAN), the middle-range hybrid HISS and plain r²SCAN. Each has its own band edges and its own curves, along the line between the two charges' minima. A small v is a vacancy. These missed their lab check: 20 in HSE06, mostly in GaN, were too large by 0.17 eV on average (53% of their mean), as an offset and not a factor, though changes within a host were good to 28%."], "members": [{"member": "C_B in bulk hexagonal BN", "HSE06": 0.71, "DD-r²SCAN": 0.85, "HISS": 0.83, "r²SCAN": 0.68}, {"member": "C_Al in wurtzite AlN", "HSE06": 1.6, "DD-r²SCAN": 1.77, "HISS": 1.77, "r²SCAN": 1.66}, {"member": "C_Si in β-Si₃N₄", "note": "-1 is never the stable charge. Its own record has further notes. HSE06's and r²SCAN's rest on an extended curve.", "DD-r²SCAN": 1.84, "HISS": 1.92, "r²SCAN": 1.71}, {"member": "C_B in cubic BN", "note": "0 is never the stable charge.", "HSE06": 2.15, "DD-r²SCAN": 2.32, "HISS": 2.45, "r²SCAN": 2.01}, {"member": "C_Al in α-Al₂O₃", "note": "Its own record has further notes. In C_Al(0), C has left its site. In C_Al(-1), C has left its site.", "HSE06": 2.68, "DD-r²SCAN": 2.89, "HISS": 2.87, "r²SCAN": 2.66}]}, {"quantity": "the classical barrier to capturing an electron, in eV, where the level is in the gap and the curves give one under 2.5", "methods_and_checks": ["DFT, in supercells of 120 to 224 sites, with the screened hybrid HSE06, r²SCAN with 1/ε∞ of exact exchange (DD-r²SCAN), the middle-range hybrid HISS and plain r²SCAN. Each has its own band edges and its own curves, along the line between the two charges' minima. A small v is a vacancy. These missed their lab check: half of 16 in HSE06 were 0.12 to 2.3 eV where the measured activation energy is under 0.09, so a high one doesn't show that the real capture is slow."], "members": [{"member": "C_B in bulk hexagonal BN", "DD-r²SCAN": 0.0, "HISS": 0.09}, {"member": "C_Al in wurtzite AlN", "HSE06": 0.0, "DD-r²SCAN": 0.02, "HISS": 0.02, "r²SCAN": 0.01}, {"member": "C_Si in β-Si₃N₄", "note": "-1 is never the stable charge. Its own record has further notes. HSE06's, DD-r²SCAN's and r²SCAN's rest on an extended curve.", "DD-r²SCAN": 0.01, "r²SCAN": 0.07}, {"member": "C_B in cubic BN", "note": "0 is never the stable charge.", "HSE06": 0.09, "DD-r²SCAN": 0.01, "HISS": 0.04}, {"member": "C_Al in α-Al₂O₃", "note": "Its own record has further notes. In C_Al(0), C has left its site. In C_Al(-1), C has left its site.", "HSE06": 0.03, "r²SCAN": 0.01}]}, {"quantity": "the classical barrier to capturing a hole, in eV, where the level is in the gap and the curves give one under 2.5", "methods_and_checks": ["DFT, in supercells of 120 to 224 sites, with the screened hybrid HSE06, r²SCAN with 1/ε∞ of exact exchange (DD-r²SCAN), the middle-range hybrid HISS and plain r²SCAN. Each has its own band edges and its own curves, along the line between the two charges' minima. A small v is a vacancy. These missed their lab check: half of 16 in HSE06 were 0.12 to 2.3 eV where the measured activation energy is under 0.09, so a high one doesn't show that the real capture is slow."], "members": [{"member": "C_B in bulk hexagonal BN", "note": "HSE06's is over 2.5."}, {"member": "C_Al in wurtzite AlN", "note": "HSE06's, DD-r²SCAN's and HISS's rest on an extended curve."}, {"member": "C_Si in β-Si₃N₄", "note": "-1 is never the stable charge. Its own record has further notes. HSE06's is not found, as too few points count."}, {"member": "C_B in cubic BN", "note": "0 is never the stable charge. HSE06's, DD-r²SCAN's, HISS's and r²SCAN's rest on an extended curve."}, {"member": "C_Al in α-Al₂O₃", "note": "Its own record has further notes. In C_Al(0), C has left its site. In C_Al(-1), C has left its site. r²SCAN's rests on an extended curve."}]}]}